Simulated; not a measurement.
{"formula": "Rb3K3Te4Se2", "space_group": "P-62m", "property": "electric field gradients and quadrupole couplings", "method": {"name": "r²SCAN+rVV10", "program": "dft", "known_error": "In our tests on 74 crystals, 83 quadrupole couplings of various elements lay typically 10% from the measured ones, and within 25% four times in five, though small ones can be far off."}, "notes": ["The gradients are for atoms at rest. Vzz is the tensor's principal value of largest size. A coupling is the size of eQVzz/h, for the isotope's tabulated quadrupole moment Q (Stone, IAEA, INDC(NDS)-0833, 2021).", "Spin–orbit coupling is left out, which can move the gradients at and beside Te. In our tests it moved some heavy elements' by next to nothing, and Bi's in Bi₂Se₃ by over half.", "The remaining notes are on the crystal's structure and ground state.", "Without spin–orbit coupling, a narrow gap in r²SCAN+rVV10 of a compound of Sb, Te, Hg or Tl can be too wide as well as too narrow.", "With spin–orbit coupling a gap in r²SCAN+rVV10 is usually too narrow, so it needn't be nearer the real one than the gap without."], "values": {"sites": {"Rb": {"Vzz_1e21_V_per_m2": 0.72, "asymmetry": 0.57, "isotope": "87Rb", "quadrupole_coupling_size_MHz": 2.33, "highest_NQR_line_MHz": 1.23}, "K": {"Vzz_1e21_V_per_m2": -0.33, "asymmetry": 0.22, "Vzz_axis": "at right angles to c", "isotope": "39K", "quadrupole_coupling_size_MHz": 0.486, "highest_NQR_line_MHz": 0.245}, "Te": {"Vzz_1e21_V_per_m2": 87.6, "asymmetry": 0.0}, "Se": {"Vzz_1e21_V_per_m2": 62.1, "asymmetry": 0.0}}}, "structure": {"cell": {"a": 9.442, "c": 6.435}, "sites": [["Rb", "3f", 0.2983, 0, 0], ["K", "3g", 0.6657, 0, 0.5], ["Te", "4h", "1/3", "2/3", 0.2189], ["Se", "2e", 0, 0, 0.3134]], "relaxed_in": "r²SCAN+rVV10", "starting_structure": "a calculated one from the Open Quantum Materials Database"}, "ground_state": {"method": "r²SCAN+rVV10", "program": "dft", "energy_above_hull_meV_per_atom": 38, "magnetic_order": "none"}, "run_times": {"this_property": ["r²SCAN+rVV10 single point with electric field gradients (12 atoms, 96 k-points): 48 s on 4 vCPUs (Intel Xeon)."]}}